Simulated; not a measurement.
{"material": "amorphous Ti₅₉Pb₄₁ oxide", "family": "optical oxide films and glasses", "design": {"base": "Ti", "second": "Pb", "second_percent": 41, "third": null, "third_percent": 0, "fourth": null, "fourth_percent": 0}, "nominal_atomic_percent": {"O": 61.39, "Pb": 15.83, "Ti": 22.78}, "method": "One cell of this glass, which learned potentials quenched from the melt and DFT then relaxed. One cell's values scatter about the glass's. Springs kept the hot anions from pairing. So fast a quench leaves more disorder than a real glass has, and the composition may really crystallise or unmix. VASP then calculated the cells in r²SCAN+rVV10 at one k-point, without spin. A cell counts as relaxed if no force is over 0.15 eV/Å. A learned potential proposes how the ions follow a strain or a field, and directions in which it slides are pinned. That can leave one cell's modulus a fifth too high. The moduli are Voigt's averages, an upper bound. Neighbours are counted within 1.32 times the cation's usual distance to its three nearest anions, and their means are over the cations. The mean bond length averages each kind of bond's median. The formation energy is from the elements' crystals and molecules, whose runs had their own cutoff and k-meshes, with no correction. The electrons' responses are plain r²SCAN's. The spectrum is of independent electrons on a finer mesh, with the empty bands raised by HSE06's shift. Tauc's line is fitted where α is 30,000 to 200,000 per cm, and no gap is given where it ends well below the cells' lowest transitions. The index is at 633 nm, from ε∞ in a finite field, with that spectrum's dispersion.", "check_against_measurements": {"summary": "Against measurements on dense films and bulk glasses of oxides and oxynitrides, this method's mean error, and its root-mean-square error in a change, were: density 1% low and 5% (45 cases); Young's modulus 18% low and 21% (29 cases); index 1% high and 3% (34 cases); dielectric constant κ 3% low and 37% (76 cases); Tauc gap 13% low and 23% (31 cases, and 1 with no value). Over amorphous materials of all sorts, they were 1% high and 2% for 50 bond lengths, and 1% high and 13% for 53 coordination numbers. No formation energy or thermal conductivity was compared.", "properties": {"density": {"bar": "met", "least_change_taken_as_resolved": "12%"}, "Young's modulus": {"bar": "missed, with an error in a change of 21% (23% among films), against a bar of 11% and 64% for predicting no change", "least_change_taken_as_resolved": "26%"}, "refractive index": {"bar": "missed, with an error in a change of 4.1% among films, against a bar of 3.5% and 19% for predicting no change", "least_change_taken_as_resolved": "7%"}, "dielectric constant κ": {"bar": "missed, with an error in a change of 37% (45% among films), against a bar of 15% and 90% for predicting no change", "least_change_taken_as_resolved": "57%"}, "Tauc gap": {"bar": "missed, with an error in a change of 23%, against a bar of 9% and 39% for predicting no change", "least_change_taken_as_resolved": "26%"}, "mean bond length": {"bar": "missed, with an error in a change of 2.7% among films, against a bar of 2% and 22% for predicting no change", "least_change_taken_as_resolved": "4%"}, "mean coordination number": {"bar": "missed, with an error in a change of 13% (15% among films), against a bar of 10% and 69% for predicting no change", "least_change_taken_as_resolved": "17%"}}}, "atoms_in_the_cell": {"O": 62, "Pb": 16, "Ti": 23}, "density_g_per_cm3": 6.191, "youngs_modulus_gpa": 61.714, "mean_coordination": 5.385, "mean_bond_length_angstrom": 2.163, "formation_energy_ev_per_atom": -2.695, "static_dielectric_constant": 28.784, "refractive_index": 2.397, "tauc_gap_ev": 3.589, "bulk_modulus_gpa": 57.193, "shear_modulus_gpa": 23.374, "electronic_dielectric_constant": 5.372, "hse06_gap_between_levels_at_gamma_ev": 3.725, "failures": [], "structure_from_the_learned_potential": {"cubic_cell_side_angstrom": 11.381, "positions_angstrom": {"O": [[7.495, 2.722, 3.769], [5.749, 2.252, 1.35], [5.416, 6.419, 5.982], [7.916, 5.437, 7.781], [10.631, 5.549, 7.129], [7.096, 4.776, 2.234], [11.034, 2.387, 2.263], [3.192, 6.291, 4.162], [8.893, 7.731, 8.628], [0.844, 1.223, 5.55], [9.016, 9.618, 0.413], [1.912, 3.697, 3.478], [9.341, 5.38, 10.135], [10.842, 7.672, 10.801], [3.711, 0.508, 11.097], [6.684, 4.852, 10.274], [4.996, 4.023, 8.214], [5.907, 0.38, 4.047], [0.566, 9.338, 4.636], [3.546, 11.282, 5.395], [8.27, 0.131, 2.534], [10.9, 11.369, 0.964], [3.98, 5.65, 10.817], [1.712, 10.466, 10.564], [10.606, 9.575, 7.356], [2.687, 2.942, 9.286], [1.519, 6.937, 6.13], [1.132, 0.891, 8.237], [1.251, 5.894, 0.812], [4.698, 2.839, 4.137], [6.997, 11.375, 11.326], [9.183, 1.686, 11.362], [3.85, 8.312, 6.153], [5.598, 8.762, 4.112], [10.307, 7.606, 5.653], [1.92, 9.962, 6.881], [3.025, 5.797, 7.899], [0.988, 1.727, 10.695], [7.633, 7.338, 11.216], [9.939, 6.067, 1.35], [0.847, 5.261, 9.582], [3.839, 8.736, 8.936], [3.528, 0.048, 8.339], [7.994, 7.763, 2.537], [8.45, 0.206, 5.508], [10.625, 10.096, 9.932], [7.717, 7.962, 5.977], [3.326, 2.093, 6.579], [0.649, 7.673, 8.371], [4.452, 4.6, 2.345], [10.576, 8.644, 1.954], [3.602, 4.504, 5.838], [8.576, 5.38, 5.154], [6.007, 6.968, 9.022], [5.679, 9.761, 7.016], [3.615, 10.809, 2.269], [4.34, 8.999, 0.268], [1.582, 9.099, 1.227], [11.09, 3.739, 11.162], [6.056, 1.555, 6.46], [10.598, 2.898, 8.545], [1.289, 3.937, 7.414]], "Pb": [[10.412, 0.248, 8.282], [10.805, 3.362, 6.314], [5.875, 10.191, 2.318], [6.503, 4.433, 6.245], [6.031, 6.63, 1.694], [0.84, 7.271, 2.69], [5.607, 1.629, 10.647], [5.954, 9.068, 9.955], [3.034, 9.401, 4.143], [9.25, 9.134, 4.339], [7.222, 11.329, 7.377], [2.425, 7.447, 10.318], [8.558, 3.366, 9.591], [2.775, 4.169, 0.683], [1.43, 1.478, 3.332], [9.153, 4.455, 3.077]], "Ti": [[0.787, 3.338, 9.442], [7.637, 0.931, 4.068], [7.894, 6.387, 9.529], [3.244, 3.699, 7.604], [5.94, 3.352, 2.66], [9.024, 7.786, 1.112], [10.999, 5.702, 11.239], [2.339, 0.583, 9.791], [3.083, 10.209, 0.651], [3.754, 9.733, 7.518], [3.43, 6.447, 6.044], [0.961, 5.92, 7.693], [4.724, 1.372, 5.324], [8.613, 11.372, 0.716], [5.184, 5.402, 9.472], [10.502, 8.499, 9.022], [5.896, 8.225, 5.785], [10.925, 1.96, 0.561], [3.418, 4.45, 3.962], [11.227, 9.681, 0.43], [2.092, 0.562, 6.652], [8.984, 6.514, 6.453], [0.493, 8.653, 6.252]]}}, "structure_relaxed_by_dft": {"cubic_cell_side_angstrom": 11.32, "positions_angstrom": {"O": [[7.468, 2.716, 3.775], [5.735, 2.219, 1.346], [5.395, 6.371, 5.955], [7.897, 5.363, 7.76], [10.587, 5.52, 7.089], [7.079, 4.752, 2.2], [10.914, 2.366, 2.29], [3.18, 6.263, 4.123], [8.858, 7.656, 8.573], [0.807, 1.215, 5.521], [8.958, 9.577, 0.386], [1.895, 3.666, 3.422], [9.279, 5.292, 10.122], [10.794, 7.651, 10.746], [3.69, 0.503, 11.038], [6.63, 4.809, 10.236], [4.979, 3.985, 8.164], [5.888, 0.363, 4.035], [0.591, 9.326, 4.608], [3.506, 11.206, 5.345], [8.237, 0.118, 2.517], [10.836, 0.003, 0.958], [3.971, 5.642, 10.782], [1.688, 10.399, 10.508], [10.506, 9.507, 7.293], [2.676, 2.924, 9.257], [1.517, 6.895, 6.094], [1.126, 0.894, 8.19], [1.254, 5.875, 0.825], [4.679, 2.834, 4.118], [6.952, 0.01, 11.226], [9.122, 1.706, 11.277], [3.836, 8.268, 6.119], [5.572, 8.693, 4.084], [10.276, 7.544, 5.558], [1.898, 9.904, 6.863], [3.021, 5.757, 7.865], [0.964, 1.7, 10.638], [7.586, 7.298, 11.156], [9.902, 6.068, 1.372], [0.831, 5.257, 9.539], [3.84, 8.689, 8.903], [3.517, 0.054, 8.289], [7.928, 7.759, 2.535], [8.408, 0.199, 5.502], [10.564, 10.07, 9.867], [7.696, 7.934, 5.965], [3.303, 2.07, 6.529], [0.658, 7.658, 8.324], [4.437, 4.581, 2.32], [10.51, 8.635, 1.966], [3.569, 4.468, 5.803], [8.518, 5.362, 5.14], [5.998, 6.925, 8.954], [5.657, 9.727, 6.972], [3.591, 10.782, 2.267], [4.331, 8.944, 0.299], [1.577, 9.038, 1.227], [11.092, 3.733, 11.145], [6.02, 1.57, 6.421], [10.538, 2.879, 8.517], [1.288, 3.918, 7.39]], "Pb": [[10.331, 0.268, 8.204], [10.749, 3.336, 6.259], [5.857, 10.124, 2.284], [6.499, 4.371, 6.183], [5.959, 6.594, 1.65], [0.775, 7.175, 2.74], [5.562, 1.658, 10.556], [5.951, 9.038, 9.923], [3.018, 9.301, 4.076], [9.211, 9.134, 4.296], [7.169, 11.295, 7.382], [2.405, 7.428, 10.325], [8.449, 3.324, 9.451], [2.75, 4.127, 0.687], [1.384, 1.425, 3.31], [9.138, 4.441, 3.077]], "Ti": [[0.781, 3.324, 9.408], [7.61, 0.925, 4.052], [7.853, 6.337, 9.473], [3.236, 3.663, 7.563], [5.933, 3.341, 2.638], [8.962, 7.763, 1.119], [10.936, 5.666, 11.182], [2.317, 0.578, 9.74], [3.063, 10.164, 0.66], [3.739, 9.677, 7.482], [3.434, 6.406, 6.008], [0.973, 5.895, 7.667], [4.696, 1.351, 5.275], [8.561, 0.007, 0.688], [5.146, 5.377, 9.416], [10.452, 8.471, 8.969], [5.88, 8.184, 5.757], [10.851, 1.951, 0.572], [3.395, 4.419, 3.928], [11.175, 9.625, 0.427], [2.078, 0.544, 6.606], [8.956, 6.5, 6.427], [0.49, 8.602, 6.215]]}}, "run_times": ["melt and quench on the learned potential PET-MAD-S 1.6 (with VASP's single points, to correct its pressure), 6 runs (101 atoms): 4,899 to 6,882 s each on 4 vCPUs (AMD EPYC, Intel Xeon).", "r²SCAN+rVV10 relaxation in VASP, 6 runs (101 atoms): 851 to 2,840 s each on 16 vCPUs (AMD EPYC, Intel Xeon).", "r²SCAN response to a field in VASP, 4 runs (101 atoms): 1,049 to 4,000 s each on 16 vCPUs (AMD EPYC, Intel Xeon).", "r²SCAN response to a field in VASP (again, by damped steps, as the Born charges had missed their sum rule), 4 runs (101 atoms): 1,712 to 4,540 s each on 16 vCPUs (AMD EPYC, Intel Xeon).", "r²SCAN+rVV10 force constants in VASP, 4 runs (101 atoms): 1,287 to 1,942 s each on 16 vCPUs (AMD EPYC, Intel Xeon).", "r²SCAN+rVV10 elastic constants in VASP, 6 runs (101 atoms): 1,068 to 3,115 s each on 16 vCPUs (AMD EPYC, Intel Xeon).", "HSE06 levels in VASP, 4 runs (101 atoms): 304 to 446 s each on 16 vCPUs (AMD EPYC, Intel Xeon).", "r²SCAN optical spectrum in VASP, 4 runs (101 atoms): 732 to 1,098 s each on 16 vCPUs (AMD EPYC, Intel Xeon)."]}